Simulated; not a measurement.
{"material": "P6₃/mmc Hf₃Al₃C₅(0001) on P6₃/mmc AuSn(0001)", "family": "joints between two conductors", "design": {"substrate": "AuSn", "film": "Hf3Al3C5", "fit": 1}, "method": "One abrupt interface between two stoichiometric slabs in vacuum, at 0 K, with the film strained to the substrate. Indices are on the axes of each space group's standard setting. Each crystal was relaxed beforehand in r²SCAN+rVV10 in VASP. The learned potential PET-MAD ranked its faces and endings, and with D3 chose the arrangement, and but for magnetic metals and some other magnets set the film's thinning and inner displacements and each slab's far face, which DFT holds as they are. r²SCAN+rVV10 in our DFT code (PAW, 480 eV, dipole correction) relaxed up to 6 Å on each side of the interface, and the same atoms of each slab alone, for up to three pairs of endings. The values are those of the pair with the highest work of separation less the cost of its two cuts, which is the potential's less what the bare slabs gain in DFT.", "check_against_measurements": {"summary": "The works were compared with published values for 30 pairs. The 6 pairs of solid elements, whose values rest on estimated surface energies, were 0.27 J/m² off (root mean square), but the 24 of a metal on a carbide, nitride or boride, mostly measured as liquid drops and then raised by 28% (the median by which the solid metals' calculated surface energies exceed their liquids' measured surface tensions), were 1.3 J/m² too high on average, and their differences hardly beat predicting none (1.15 against 1.26 J/m²). The work functions of 41 faces, nearly all of elements, were 0.31 eV off, and 0.11 eV too low on average. Works between other compounds, and the distance, are unchecked. About a fifth of the library was added after this comparison: most of its magnets, ordered alloys and semimetals, every crystal of over 24 atoms, and those with Pr, Nd or a noble gas.", "properties": {"work of separation": {"bar": "missed, with an error in a change of 1.18 J/m², against a bar of 0.45 and 1.44 for predicting no change", "least_change_taken_as_resolved": "1.45 J/m²"}, "contact potential": {"bar": "missed, with an error in a change of 0.41 eV, against a bar of 0.30 and 0.82 for predicting no change", "least_change_taken_as_resolved": "0.45 eV"}}}, "warnings": ["Nothing tests whether the two crystals would react, or whether this interface could be grown. Other faces, endings or oxygen contents can give very different values."], "caution": "Some of these results are doubtful; see the notes after them.", "substrate": {"formula": "AuSn", "space_group": "P6_3/mmc", "lattice_lengths_A": [4.334, 4.334, 5.586], "face": "(0001)", "cells_in_the_ending": 1, "outer_planes_before_relaxing": "Au, Sn at 1.4 Å, Au at 2.8 Å", "bare_work_function_eV": 4.34}, "film": {"formula": "Hf3Al3C5", "space_group": "P6_3/mmc", "lattice_lengths_A": [3.312, 3.312, 27.327], "face": "(0001)", "cells_in_the_ending": 1, "outer_planes_before_relaxing": "Al, C at 0.7 Å, Hf at 2.2 Å", "note": "The lattice lengths are the unstrained crystal's, and the bare levels the strained film's.", "bare_work_function_eV": 3.46}, "fit": "7 cells of Hf₃Al₃C₅(0001) on 4 of AuSn(0001), with [1-540] along [11-20], in 65.1 Å² and 117 atoms; the film is strained by −1.1% and −1.1% in the plane and +0.7% along its normal", "values": {"work_of_separation_J_per_m2": 2.38, "shortest_distance_across_A": 2.39, "contact_potential_eV": -0.88}, "standard_errors": {}, "definitions": {"work_of_separation_J_per_m2": "The energy to part the interface into two relaxed slabs, with the film still strained.", "shortest_distance_across_A": "The shortest distance between an atom of the substrate and one of the film.", "contact_potential_eV": "The film's work function less the substrate's, on the bare faces that join."}, "search": ["the learned potential PET-MAD, with D3's dispersion, relaxed 64 placings of 4 pairs of endings, and has a work of separation of 2.47 J/m² for this one", "AuSn ends, before relaxing and in one cell of its face, in Au, Sn at 1.4 Å, Au at 2.8 Å", "Hf₃Al₃C₅ ends, before relaxing and in one cell of its face, in Al, C at 0.7 Å, Hf at 2.2 Å"], "other_endings": ["in the same DFT with AuSn ending in Sn, Au at 1.4 Å, Sn at 2.8 Å, which ranks 0.27 J/m² behind: contact potential −0.89 eV and work of separation 2.12 J/m² (its joined cell's furthest atom, of Au, moved 1.58 Å; less sure, for a rearranged joined cell)", "in the same DFT with Hf₃Al₃C₅ ending in AlC, Al at 2.0 Å, C at 2.7 Å, which ranks 1.36 J/m² behind: contact potential −0.18 eV and work of separation 1.02 J/m² (its joined cell's furthest atom, of Au, moved 1.24 Å; less sure, for a rearranged joined cell and a rearranged bare slab)"], "bonding": "shortest distance across 2.39 Å (Al–Au, the film's atom first); contacts within 1.17 times their covalent radii and 0.7 Å of both atoms' shortest: Al–Au 10.8 per nm² at 2.39–2.62 Å", "structure": {"cell_A": [[8.669, 0.0, 0.0], [-4.334, 7.507, 0.0], [0.0, 0.0, 40.32]], "symbols": "Sn Au Sn Au Sn Au Sn Au Sn Au Sn Au Sn Au Sn Au Sn Au Sn Au Sn Au Sn Au Sn Au Sn Au Sn Au Sn Au Sn Au Sn Au Sn Au Sn Au Al C Al C Hf C Hf C Hf C Al Al C Al C Hf C Hf C Hf C Al Al C Al C Hf C Hf C Hf C Al Al C Al C Hf C Hf C Hf C Al Al C Al C Hf C Hf C Hf C Al Al C Al C Hf C Hf C Hf C Al Al C Al C Hf C Hf C Hf C Al", "substrate_atoms": 40, "positions_from_the_learned_potential_A": [[2.16, 1.25, 6.83], [8.66, 0.0, 8.01], [-0.0, 2.5, 9.46], [4.33, 7.51, 10.89], [2.17, 1.25, 12.3], [0.0, 0.0, 13.69], [0.0, 2.52, 15.11], [0.04, 0.0, 16.49], [2.25, 1.23, 17.91], [0.12, 0.03, 19.34], [-0.01, 5.0, 6.83], [6.5, 3.75, 8.01], [-2.17, 6.26, 9.46], [6.5, 3.75, 10.89], [0.0, 5.0, 12.3], [6.5, 3.75, 13.69], [-2.15, 6.27, 15.11], [6.41, 3.74, 16.39], [0.21, 5.14, 18.25], [-2.04, 3.83, 19.04], [6.49, 1.25, 6.83], [4.33, 0.0, 8.01], [4.33, 2.5, 9.46], [-0.0, 7.51, 10.89], [6.5, 1.25, 12.3], [0.0, 7.51, 13.69], [4.28, 2.46, 15.08], [0.05, 7.46, 16.52], [6.61, 1.27, 17.92], [4.48, 0.23, 19.38], [4.33, 5.0, 6.83], [2.16, 3.75, 8.01], [2.16, 6.26, 9.46], [2.16, 3.75, 10.89], [4.33, 5.0, 12.3], [2.17, 3.75, 13.69], [2.19, 6.25, 15.12], [2.12, 3.77, 16.52], [4.32, 5.04, 17.99], [2.33, 3.61, 19.37], [2.45, 6.28, 33.49], [0.59, 6.63, 33.25], [0.6, 6.64, 31.3], [2.45, 6.28, 30.38], [1.21, 4.85, 28.99], [0.6, 6.64, 27.69], [2.45, 6.28, 26.34], [1.21, 4.85, 24.98], [0.6, 6.64, 23.7], [2.45, 6.28, 22.24], [1.25, 4.84, 21.39], [4.31, 0.92, 33.49], [2.45, 1.27, 33.25], [2.45, 1.28, 31.3], [4.31, 0.92, 30.38], [-1.26, 6.99, 28.99], [2.45, 1.27, 27.69], [4.31, 0.92, 26.34], [-1.26, 6.99, 24.99], [2.45, 1.28, 23.69], [4.31, 0.95, 22.32], [-1.21, 7.01, 21.41], [-0.65, 5.21, 33.49], [-2.5, 5.56, 33.25], [-2.5, 5.57, 31.3], [-0.64, 5.21, 30.38], [-1.88, 3.78, 28.99], [-2.5, 5.56, 27.69], [-0.64, 5.21, 26.34], [-1.88, 3.78, 24.98], [-2.5, 5.57, 23.69], [-0.62, 5.21, 22.23], [-1.88, 3.79, 21.43], [1.83, 3.06, 33.49], [-0.03, 3.42, 33.25], [-0.02, 3.42, 31.3], [1.83, 3.06, 30.38], [0.6, 1.63, 28.99], [-0.02, 3.42, 27.69], [1.84, 3.06, 26.34], [0.59, 1.63, 24.99], [-0.02, 3.41, 23.68], [1.81, 3.03, 22.31], [0.58, 1.57, 21.38], [-3.12, 7.35, 33.49], [8.02, 0.2, 33.25], [8.03, 0.2, 31.3], [-3.12, 7.35, 30.38], [4.31, 5.92, 28.99], [8.03, 0.2, 27.69], [-3.12, 7.35, 26.34], [4.31, 5.92, 24.97], [8.03, 0.2, 23.7], [-3.08, 7.34, 22.3], [4.3, 5.96, 21.38], [4.93, 4.13, 33.49], [3.07, 4.49, 33.25], [3.07, 4.49, 31.3], [4.93, 4.14, 30.38], [3.69, 2.7, 28.99], [3.07, 4.49, 27.69], [4.93, 4.13, 26.34], [3.7, 2.71, 24.99], [3.07, 4.49, 23.7], [4.91, 4.16, 22.21], [3.66, 2.73, 21.39], [7.4, 1.99, 33.49], [5.55, 2.34, 33.25], [5.55, 2.35, 31.3], [7.41, 1.99, 30.38], [6.17, 0.56, 28.99], [5.55, 2.35, 27.69], [7.41, 1.99, 26.34], [6.17, 0.56, 24.98], [5.55, 2.35, 23.68], [7.4, 1.97, 22.22], [6.16, 0.54, 21.37]], "relaxed_positions_A": [[2.16, 1.25, 6.83], [8.66, 0.0, 8.01], [-0.0, 2.5, 9.46], [4.33, 7.51, 10.89], [2.17, 1.25, 12.3], [0.0, 0.0, 13.69], [0.0, 2.53, 15.14], [0.05, 0.03, 16.51], [2.24, 1.26, 17.9], [0.11, 0.02, 19.35], [-0.01, 5.0, 6.83], [6.5, 3.75, 8.01], [-2.17, 6.26, 9.46], [6.5, 3.75, 10.89], [0.0, 5.0, 12.3], [6.5, 3.75, 13.69], [-2.16, 6.32, 15.15], [6.48, 3.81, 16.39], [0.14, 5.1, 18.06], [-2.06, 3.79, 19.06], [6.49, 1.25, 6.83], [4.33, 0.0, 8.01], [4.33, 2.5, 9.46], [-0.0, 7.51, 10.89], [6.5, 1.25, 12.3], [0.0, 7.51, 13.69], [4.28, 2.51, 15.14], [0.07, 7.54, 16.52], [6.6, 1.27, 17.92], [4.5, 0.12, 19.37], [4.33, 5.0, 6.83], [2.16, 3.75, 8.01], [2.16, 6.26, 9.46], [2.16, 3.75, 10.89], [4.33, 5.0, 12.3], [2.17, 3.75, 13.69], [2.18, 6.27, 15.2], [2.16, 3.77, 16.52], [4.35, 5.06, 17.94], [2.3, 3.7, 19.36], [2.44, 6.27, 33.5], [0.58, 6.63, 33.26], [0.58, 6.63, 31.3], [2.44, 6.27, 30.38], [1.2, 4.84, 29.0], [0.58, 6.63, 27.69], [2.44, 6.27, 26.35], [1.2, 4.83, 24.99], [0.59, 6.63, 23.71], [2.43, 6.27, 22.25], [1.24, 4.83, 21.39], [4.29, 0.91, 33.5], [2.44, 1.26, 33.26], [2.44, 1.27, 31.3], [4.3, 0.91, 30.38], [-1.28, 6.99, 29.0], [2.44, 1.27, 27.69], [4.3, 0.91, 26.34], [-1.27, 6.98, 24.99], [2.44, 1.26, 23.68], [4.29, 0.96, 22.3], [-1.21, 6.98, 21.41], [-0.66, 5.2, 33.5], [-2.52, 5.55, 33.26], [-2.51, 5.56, 31.3], [-0.66, 5.2, 30.38], [-1.9, 3.77, 29.0], [-2.51, 5.56, 27.69], [-0.66, 5.2, 26.34], [-1.9, 3.77, 24.98], [-2.51, 5.56, 23.69], [-0.63, 5.2, 22.24], [-1.9, 3.77, 21.44], [1.82, 3.05, 33.5], [-0.04, 3.41, 33.26], [-0.04, 3.41, 31.3], [1.82, 3.05, 30.38], [0.58, 1.62, 29.0], [-0.04, 3.41, 27.69], [1.82, 3.05, 26.34], [0.57, 1.61, 25.0], [-0.03, 3.4, 23.68], [1.78, 3.02, 22.31], [0.54, 1.54, 21.39], [-3.14, 7.34, 33.5], [8.01, 0.19, 33.26], [8.01, 0.2, 31.3], [-3.13, 7.34, 30.38], [4.3, 5.91, 29.0], [8.01, 0.19, 27.69], [-3.13, 7.34, 26.35], [4.3, 5.91, 24.99], [8.01, 0.18, 23.72], [-3.09, 7.33, 22.31], [4.28, 5.97, 21.39], [4.91, 4.12, 33.5], [3.06, 4.48, 33.26], [3.06, 4.49, 31.3], [4.92, 4.13, 30.38], [3.68, 2.7, 29.0], [3.06, 4.48, 27.69], [4.92, 4.12, 26.34], [3.68, 2.71, 25.0], [3.05, 4.48, 23.71], [4.89, 4.16, 22.23], [3.63, 2.76, 21.39], [7.39, 1.98, 33.5], [5.53, 2.34, 33.26], [5.54, 2.34, 31.3], [7.39, 1.98, 30.38], [6.15, 0.55, 29.0], [5.54, 2.34, 27.69], [7.4, 1.98, 26.34], [6.15, 0.55, 24.99], [5.53, 2.33, 23.68], [7.37, 1.95, 22.23], [6.13, 0.51, 21.37]], "largest_force_eV_per_A": 0.017}, "notes_on_the_results": {"warnings": ["Hf₃Al₃C₅ has few states at its Fermi level, which its faces, strain or doping can therefore move, and it's calculated without spin–orbit coupling.", "Alone, the slab of AuSn has rearranged, moving an atom of Au by 3.0 Å. Its bare levels are that slab's, and the work is measured against it."]}, "run_times": ["structure search with the learned potential PET-MAD and D3 (117 atoms): 310 s on 16 vCPUs (AMD EPYC).", "r²SCAN+rVV10 relaxation of a slab in our DFT code, 7 runs (40 to 117 atoms): 24 to 325 s each on 16 vCPUs (AMD EPYC, Intel Xeon).", "r²SCAN+rVV10 single point of a slab in our DFT code, 3 runs (117 atoms): 394 to 825 s each on 60 vCPUs (AMD EPYC, Intel Xeon).", "r²SCAN+rVV10 single point of a slab in our DFT code, 4 runs (40 to 77 atoms): 125 to 384 s each on 16 vCPUs (AMD EPYC, Intel Xeon)."]}